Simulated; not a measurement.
{"material": "anatase TiO₂ with 1 In for Ti and 1 P for Ti in 8 formula units, in the lowest arrangement found, stress-free", "wanted": "its permittivity, soft modes and gap, as a capacitor's dielectric", "series": ["anatase TiO₂ with 1 M for Ti and 1 P for Ti in 8 formula units, in the lowest arrangement found, stress-free: M changes", "anatase TiO₂ with 1 In for Ti in 8 formula units, made neutral, in the lowest arrangement found, stress-free: what makes it neutral changes", "anatase TiO₂ with 1 In for Ti and 1 M for Ti in 8 formula units, in the lowest arrangement found, stress-free: M changes", "anatase TiO₂ with n times 1 In for Ti and 1 P for Ti, in the lowest arrangement found, stress-free: the share changes"], "method": "Plane-wave PAW DFT in VASP 6.6.1 (a patched build, r10), at 0 K and without spin, in a neutral periodic cell, Ti₆InPO₁₆. It has a cutoff of 600 eV, mostly the GW potentials, a correction for Pulay stress, and 8 k-points, moved a quarter of a step off Γ. The learned potential PET-MAD relaxed all 3 distinct arrangements of the added and missing atoms. It then searched for distortions from 40 shaken starts, and PBEsol relaxed its lowest minimum. As the cell repeats, its added In and P atoms form endless sheets of sites under 4 Å apart. Each functional relaxed the atoms and the lattice itself, and went on downhill wherever a vibration at Γ was unstable, alone or with a strain, whose stiffness was taken from the learned potential. So only distortions with this cell's period were tried. Force constants are by central differences: along all 69 directions in PBEsol, and along the soft and polar ones (15 in r²SCAN+rVV10 and 18 in the LDA) in the others, with PBEsol's between the rest. Optical permittivities and Born charges are by perturbation theory, which VASP doesn't have for meta-GGAs. So each permittivity that is labelled r²SCAN+rVV10 has that functional's structure and forces, but PBEsol's optical part and Born charges on that structure. For fields of 1 MV/cm, the atoms are relaxed at fixed strain under the field's forces on their zero-field Born charges, with the symmetry that the field leaves. Gaps are on a finer mesh through Γ. A hybrid's is for the r²SCAN+rVV10 structure, as PBEsol's gap there plus the hybrid's change from it on a coarse mesh. The dielectric-dependent hybrid is PBE0 with its share of exact exchange set to 1 over PBEsol's mean optical permittivity there.", "definitions": "Permittivities are relative and at fixed strain, for one domain with classical ions at 0 K, and have no part from moving walls, hopping defects or carriers. a, b and c are the conventional axes of the ideal anatase structure, as this cell deforms them. Where it shears them, values along a, b and c are along the three perpendicular directions that lie nearest to them. A mean is a third of the trace. A numerical range is for every force constant being 0.1 eV/Å² stiffer or softer, and a permittivity is given as over a value where a direction that carries a dipole is too flat to resolve. The permittivity between two fields is the change in electric displacement over the change in field, each applied to the relaxed cell. An axis's soft mode is the lowest transverse vibration that gives at least a tenth of the ions' permittivity along it, or else the one that gives most. Where several give about a tenth, a slight change in the forces can change which that is. A negative frequency is an imaginary one. A polar distortion is one that allows a polarisation which the ions on their ideal sites wouldn't, and may be only a dopant's off-centring. Shifts are from the nearest ideal sites, less the anions' mean shift. Their polarisation has no part from the electrons, and includes that of the atoms that move around a dopant or vacancy, which isn't ferroelectricity. Space groups hold within 0.012 Å, and coordinations are Hoppe's effective ones. A cell's framework is the bonds of the cations on Ti's sites, up to 1.3 times each one's mean length. The cell counts as its phase while it keeps most of the ideal framework's bonds, gains few others, and keeps roughly its shape, so it may be tilted, distorted, or rebuilt around a dopant.", "known_errors": ["Against measurements, where the first method is judged by marks that were set beforehand. In these checks alone, a cell with any polar distortion counts as having a 1/ε of 0, since none of the measured crystals is ferroelectric.", "1/ε of rutile, anatase, SnO₂ and GeO₂ at room temperature, in r²SCAN+rVV10, PBEsol and the LDA: 7 values are off by a mean 27%, 31% and 21%, or with signs −23%, −31% and −19% (mark 20%). That misses.", "1/ε of rutile, titanates and BaZrO₃ under 50 K, in r²SCAN+rVV10, PBEsol and the LDA: 6 values are off by a mean 32%, 49% and 31%, or with signs −27%, −49% and −2.7% (mark 20%). That misses.", "1/ε between undoped oxides or their axes, in r²SCAN+rVV10, PBEsol and the LDA: 20 changes are off by 23%, 24% and 26% of their mean size (mark 50%); the sign is right in 20, 20 and 20 of 20 (mark 80%). That passes. Scored again afterwards, with each polar cell's own permittivity: 20 changes are off by 24%, 26% and 26% of their mean size; the sign is right in 20, 19 and 20 of 20.", "1/ε with doping or alloying, in rutile, perovskites and MgO, where Al in rutile has only a sign, in r²SCAN+rVV10, PBEsol and the LDA: 7 changes are off by 132%, 122% and 136% of their mean size (mark 50%); the sign is right in 8, 5 and 7 of 10 (mark 80%). That misses. Scored again afterwards, with each polar cell's own permittivity: 7 changes are off by 62%, 72% and 63% of their mean size; the sign is right in 8, 6 and 7 of 10.", "SrTiO₃'s permittivity between ±1 MV/cm at room temperature, from a fit that is probably extrapolated, and which of two directions in rutile a field lowers more, in r²SCAN+rVV10, PBEsol and the LDA: 1 value is off by 39%, 54% and 17%, or with signs 39%, 54% and 17% (mark 30%); the sign is right in 1, 1 and 1 of 1 (mark 100%). That misses.", "Undoped oxides' soft modes at room temperature, in r²SCAN+rVV10, PBEsol and the LDA: 11 values are off by a mean 17%, 27% and 15%, or with signs −14%, −27% and −9% (mark 15%). That misses.", "Undoped oxides' lattice constants at room temperature, in r²SCAN+rVV10, PBEsol and the LDA: 12 values are off by a mean 0.2%, 0.3% and 1.2%, or with signs −0.2%, −0.3% and −1.2% (mark 0.5%). That passes.", "Undoped oxides' optical permittivity, which for the first method is PBEsol's on its structure, in r²SCAN+rVV10, PBEsol and the LDA: 7 values are off by a mean 15%, 16% and 15%, or with signs 15%, 16% and 15% (mark 10%). That misses.", "Undoped oxides' gaps, mostly optical ones, in HSE06, the dielectric-dependent hybrid, r²SCAN+rVV10, PBEsol and the LDA: 18 values are off by a mean 8%, 6%, 29%, 42% and 40%, or with signs −2.6%, 3.0%, −29%, −42% and −40% (mark 10%); 11 changes are off by 38%, 20%, 38%, 48% and 43% of their mean size (mark 50%); the sign is right in 10, 11, 10, 9 and 10 of 11 (mark 80%). That passes.", "A ferroelectric cell's permittivity is that of one frozen domain. So a dopant or strain that makes it more polar can lower it here, and yet raise it at room temperature, by bringing the Curie point nearer. No such permittivity has a check against measurements.", "A finer k-mesh moved a soft mode's force constant by up to 0.1 eV/Å² in rutile, anatase and SrTiO₃, which is about 3% of a permittivity of 100, and 30% of one of 1,000. Equivalent axes can differ by as much. Four cases were repeated whole on finer meshes, which moved their gaps by under 1%.", "In the first 63 repeats in Quantum ESPRESSO, with other potentials, PBEsol's 1/ε differed by a median 3%. Soft crystals differed more: KTaO₃'s permittivity was about 330 here and 2,500 there, and BaO's 109 and 75.", "A doped cell is one arrangement, and not an average over them. So the arrangement, and the cell's shape, can decide the sign of a change, and of a trend with the share.", "The learned potential slightly favours polar forms. Of the first 135 cells that were searched again from another seed, two ended lower, by 1 and 4 meV per formula unit. "], "doubts": ["Some of these results are doubtful; see the notes after them."], "static_permittivity_along_a_b_c": {"r²SCAN+rVV10": [41.3, 32.0, 17.6], "PBEsol": [46.1, 34.3, 18.3], "LDA": [34.1, 28.2, 17.0]}, "mean_static_permittivity": {"r²SCAN+rVV10": 30.3, "PBEsol": 32.9, "LDA": 26.4}, "optical_permittivity_along_a_b_c": {"PBEsol on the r²SCAN+rVV10 structure": [6.25, 5.72, 5.32], "PBEsol": [6.24, 5.71, 5.33], "LDA": [6.23, 5.72, 5.32]}, "along a (the most polarisable axis in PBEsol)": {"static_permittivity's_numerical_range": {"r²SCAN+rVV10": [40.6, 42.0], "PBEsol": [45.1, 47.2], "LDA": [33.7, 34.4]}, "permittivity_between_fields_of_±1_MV_per_cm": {"r²SCAN+rVV10": 40.9, "PBEsol": 45.3, "LDA": 34.0}, "polarisation_gained_in_each_field_uC_per_cm2": {"r²SCAN+rVV10": [3.53, 3.53], "PBEsol": [3.93, 3.93], "LDA": [2.92, 2.92]}, "energy_stored_in_each_field_J_per_cm3": {"r²SCAN+rVV10": [1.75, 1.75], "PBEsol": [1.94, 1.94], "LDA": [1.46, 1.46]}}, "soft_mode_along_a_b_c_per_cm": {"r²SCAN+rVV10": [98, 293, 233], "PBEsol": [164, 226, 221], "LDA": [177, 300, 241]}, "its_share_of_the_ions'_permittivity": {"r²SCAN+rVV10": [0.12, 0.34, 0.27], "PBEsol": [0.21, 0.1, 0.15], "LDA": [0.14, 0.22, 0.28]}, "the_cell's_lowest_and_highest_optical_vibration_per_cm": {"PBEsol": [44, 889]}, "gap_eV": {"r²SCAN+rVV10": 2.75, "PBEsol": 2.29, "LDA": 2.48, "HSE06": 3.9, "dielectric-dependent hybrid": 3.95}, "dielectric-dependent_hybrid's_share_of_exact_exchange": 0.174, "space_group": {"r²SCAN+rVV10": "Cm, with a polar distortion", "PBEsol": "Cm, with a polar distortion", "LDA": "Cm, with a polar distortion"}, "a_b_c_A": {"r²SCAN+rVV10": [3.64, 3.772, 9.992], "PBEsol": [3.649, 3.775, 10.016], "LDA": [3.605, 3.733, 9.951]}, "angles_deg": {"r²SCAN+rVV10": [90.0, 90.0, 90.0], "PBEsol": [90.3, 90.0, 90.0], "LDA": [90.2, 90.0, 90.0]}, "volume_per_formula_unit_A3": {"r²SCAN+rVV10": 34.3, "PBEsol": 34.49, "LDA": 33.47}, "mean_polar_shift_of_Ti_along_a_b_c_A": {"r²SCAN+rVV10": [0.0, -0.027, 0.024], "PBEsol": [0.0, -0.021, 0.024], "LDA": [0.0, -0.031, 0.028]}, "polarisation_of_the_ions'_shifts_by_formal_charges_uC_per_cm2": {"r²SCAN+rVV10": 14.0, "PBEsol": 13.8, "LDA": 14.5}, "what_explains_them_in_r²SCAN+rVV10": {"by_element": {"Ti": {"mean_bond_A": 1.933, "shortest_bond_A": 1.796, "coordination": 5.7, "largest_shift_A": 0.17, "mean_PBEsol_born_charge_along_a_b_c_e": [6.84, 5.9, 4.82]}, "In": {"mean_bond_A": 2.139, "shortest_bond_A": 2.02, "coordination": 5.5, "largest_shift_A": 0.16, "mean_PBEsol_born_charge_along_a_b_c_e": [3.36, 3.32, 4.08]}, "P": {"mean_bond_A": 1.638, "shortest_bond_A": 1.585, "coordination": 4.7, "largest_shift_A": 0.36, "mean_PBEsol_born_charge_along_a_b_c_e": [3.85, 5.3, 4.65]}, "O": {"largest_shift_A": 0.67, "mean_PBEsol_born_charge_along_a_b_c_e": [-3.01, -2.75, -2.35]}}, "framework's_bonds": {"ideal": 48, "lost": 1, "new": 0}, "valence_edge": {"over_the_mean_potential_at_the_oxygen_cores_eV": 122.51, "elements'_shares": {"O": 0.93, "Ti": 0.06}}, "conduction_edge": {"over_the_mean_potential_at_the_oxygen_cores_eV": 125.26, "elements'_shares": {"Ti": 0.96}}}, "changes": {"from": "anatase TiO₂, stress-free", "1000 over the mean static permittivity": {"r²SCAN+rVV10": 12.0, "PBEsol": 11.1, "LDA": 15.5, "methods_agree_on_the_sign": "yes"}, "the permittivity between fields of ±1 MV/cm along the most polarisable axis": {"r²SCAN+rVV10": -16.4, "PBEsol": -17.3, "LDA": -19.1, "methods_agree_on_the_sign": "yes"}, "the gap, in eV": {"r²SCAN+rVV10": 0.2, "PBEsol": 0.15, "LDA": 0.37, "HSE06": 0.21, "dielectric-dependent hybrid": 0.45, "methods_agree_on_the_sign": "yes"}}, "r²SCAN+rVV10_structure": {"cell_A": [[3.64, 3.772, 0.001], [3.64, -3.772, -0.001], [0.0, -0.001, -9.992]], "fractional_positions": {"Ti": "0.9802 0.5114 0.4940; 0.4886 0.0198 0.4940; 0.2443 0.2712 0.2608; 0.2619 0.7381 0.7418; 0.7714 0.2286 0.7468; 0.7288 0.7557 0.2608", "In": "0.0199 0.9801 0.9998", "P": "0.5147 0.4853 0.9679", "O": "0.9508 0.4857 0.3014; 0.0287 0.4702 0.6977; 0.0199 0.9801 0.7880; 0.5143 0.0492 0.3014; 0.3282 0.2955 0.0476; 0.2067 0.2355 0.4552; 0.5298 0.9713 0.6977; 0.0036 0.9964 0.2016; 0.2513 0.7487 0.5406; 0.2891 0.7109 0.9414; 0.5169 0.4831 0.8041; 0.6963 0.3037 0.5528; 0.7045 0.6718 0.0476; 0.7645 0.7933 0.4552; 0.7448 0.2552 0.9417; 0.4410 0.5590 0.2602"}}, "notes_on_the_results": {"doubts": ["In r²SCAN+rVV10 and PBEsol the cell is polar, so its permittivity may be a frozen ferroelectric's, and far from that at room temperature."]}, "run_times": ["a search with the learned potential PET-MAD (24 atoms): 130 s on 16 vCPUs (AMD EPYC).", "PBEsol relaxation in VASP, 2 runs (24 atoms): 262 to 416 s each on 16 vCPUs (AMD EPYC).", "PBEsol forces on displaced atoms in VASP, 4 runs (24 atoms): 718 to 987 s each on 16 vCPUs (AMD EPYC).", "r²SCAN+rVV10 relaxation in VASP, 2 runs (24 atoms): 745 to 1,405 s each on 16 vCPUs (AMD EPYC, Intel Xeon).", "PBEsol permittivity and Born charges by perturbation theory in VASP, 2 runs (24 atoms): 896 to 897 s each on 16 vCPUs (AMD EPYC).", "r²SCAN+rVV10 forces on displaced atoms in VASP, 3 runs (24 atoms): 524 to 1,122 s each on 16 vCPUs (AMD EPYC, Intel Xeon).", "r²SCAN+rVV10 relaxation under constant forces in VASP (24 atoms): 882 s on 16 vCPUs (AMD EPYC).", "r²SCAN+rVV10 levels on a fine mesh in VASP (24 atoms): 686 s on 16 vCPUs (AMD EPYC).", "PBEsol relaxation under constant forces in VASP (24 atoms): 198 s on 16 vCPUs (AMD EPYC).", "PBEsol levels on a fine mesh in VASP, 2 runs (24 atoms): 202 to 208 s each on 16 vCPUs (Intel Xeon).", "LDA relaxation in VASP (24 atoms): 262 s on 16 vCPUs (AMD EPYC).", "LDA forces on displaced atoms in VASP, 3 runs (24 atoms): 99 to 625 s each on 16 vCPUs (AMD EPYC).", "LDA permittivity and Born charges by perturbation theory in VASP (24 atoms): 1,642 s on 16 vCPUs (Intel Xeon).", "LDA relaxation under constant forces in VASP (24 atoms): 257 s on 16 vCPUs (Intel Xeon).", "LDA levels on a fine mesh in VASP (24 atoms): 242 s on 16 vCPUs (Intel Xeon).", "HSE06 single point in VASP (24 atoms): 774 s on 32 vCPUs (AMD EPYC).", "dielectric-dependent hybrid single point in VASP (24 atoms): 686 s on 32 vCPUs (AMD EPYC)."]}